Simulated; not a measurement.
{"material": "amorphous B₃₇Si₃₂Y₃₁ oxide", "nominal_atomic_percent": {"B": 13.91, "O": 62.41, "Si": 12.03, "Y": 11.65}, "how_its_cells_were_made": "The learned potential PET-MAD-S 1.6 cooled 6 melts of about 102 atoms (starting temperature 3600 to 4400 K) at 100 to 120 K/ps, with its pressure corrected to DFT's, to 45% of their starting temperature, and then to 300 K in a few ps. VASP, in r²SCAN+rVV10 without spin, then relaxed each glass's atoms and volume at 0 K. Springs kept the hot anions from pairing. So fast a quench leaves more disorder than a real glass has, and the composition may really crystallise or unmix.", "cell": "Number 4 of 6. One cell's values scatter about the glass's.", "atoms_in_the_cell": {"B": 14, "O": 63, "Si": 12, "Y": 12}, "structure": {"method": "A learned potential's quench, last relaxed in r²SCAN+rVV10 by our DFT code.", "cubic_cell_side_angstrom": 10.807, "positions_angstrom": {"B": [[5.12, 9.47, 3.45], [10.49, 7.1, 10.58], [8.33, 4.08, 0.1], [8.76, 5.49, 7.0], [9.79, 8.89, 5.44], [0.57, 7.22, 4.02], [5.39, 10.5, 6.78], [2.46, 10.12, 0.67], [6.62, 8.44, 10.46], [1.52, 2.43, 4.14], [2.87, 9.6, 6.82], [5.61, 1.89, 7.7], [8.45, 4.25, 4.84], [0.82, 1.13, 0.29]], "O": [[10.78, 0.7, 1.24], [8.1, 3.42, 9.73], [7.4, 5.11, 0.51], [9.49, 9.41, 2.15], [0.09, 8.26, 4.87], [2.25, 8.95, 7.95], [8.55, 8.81, 4.95], [5.24, 1.03, 8.92], [6.01, 7.22, 10.18], [6.44, 2.27, 3.46], [5.08, 6.01, 1.51], [1.64, 7.62, 3.31], [6.28, 7.58, 5.39], [9.35, 3.9, 0.93], [4.2, 6.73, 7.37], [7.63, 5.67, 7.65], [10.08, 9.58, 6.59], [3.78, 4.17, 3.31], [10.46, 8.13, 9.76], [8.94, 4.32, 6.12], [3.26, 2.82, 1.28], [3.62, 6.31, 4.74], [7.82, 5.26, 4.22], [2.11, 5.25, 1.42], [3.05, 8.61, 5.69], [7.62, 0.84, 9.91], [5.21, 1.04, 6.52], [8.89, 3.25, 3.98], [2.63, 1.64, 4.06], [4.16, 10.44, 3.48], [8.21, 1.09, 5.2], [2.89, 6.76, 10.33], [4.32, 9.8, 7.3], [7.74, 8.66, 0.35], [2.2, 4.14, 9.81], [4.67, 2.99, 7.74], [5.96, 9.54, 9.93], [7.9, 7.2, 2.56], [5.32, 1.03, 0.6], [0.77, 2.46, 5.29], [5.4, 4.61, 5.35], [9.82, 7.08, 1.01], [10.78, 0.15, 3.87], [0.4, 3.71, 7.93], [9.89, 6.24, 7.04], [6.6, 9.9, 6.61], [2.34, 1.99, 8.54], [2.03, 0.49, 0.05], [6.36, 9.79, 3.98], [2.2, 10.72, 6.25], [8.59, 1.03, 2.57], [9.46, 1.56, 8.13], [0.01, 5.98, 4.02], [3.41, 9.32, 0.08], [0.38, 5.93, 10.31], [4.87, 8.26, 2.9], [0.48, 2.23, 10.34], [2.77, 4.04, 5.8], [2.02, 9.69, 1.87], [1.7, 6.53, 6.59], [6.95, 2.32, 7.76], [5.19, 4.69, 9.9], [1.28, 3.38, 3.12]], "Si": [[3.17, 7.05, 6.15], [6.97, 9.0, 5.28], [8.14, 2.03, 8.87], [3.89, 4.69, 4.86], [5.89, 5.68, 0.17], [9.93, 0.14, 2.48], [1.91, 5.52, 10.59], [7.94, 1.84, 3.82], [1.17, 2.97, 9.07], [2.56, 3.9, 2.24], [6.11, 0.39, 10.15], [8.68, 8.17, 1.57]], "Y": [[10.05, 0.99, 6.17], [4.63, 1.6, 2.68], [3.04, 1.91, 6.48], [5.67, 4.99, 7.56], [0.29, 7.97, 7.73], [3.17, 7.61, 1.7], [9.27, 5.31, 2.49], [1.95, 9.93, 4.07], [4.02, 8.31, 9.06], [6.05, 6.4, 3.66], [0.53, 4.73, 6.04], [4.02, 2.64, 9.97]]}}, "density": {"method": "The volume that VASP's r²SCAN+rVV10 gave after the learned potential's quench.", "known_error": "It was 4% from the measured density (root mean square) in 45 oxide glasses and dense films.", "g_per_cm3": 3.37}, "thermal_conductivity": {"method": "Calculated by the harmonic theory of Allen and Feldman, in r²SCAN+rVV10 without spin, by our plane-wave PAW DFT code. That relaxed the cell's atoms again at its volume, to 0.003 eV/Å, and found its force constants by perturbation theory, at 500 eV and Γ. They were interpolated to 4×4×4 wavevectors, with the long-ranged forces of the Born charges. A mode's diffusivity sums its couplings to the others by the heat flux, and we gave that sum's delta function a Gaussian's standard deviation of 1.4 meV, which is four spacings of the lower half of the modes. The modes have Bose–Einstein statistics, and the structure is frozen at every temperature. Anharmonicity, the long free paths of sound waves, any electrons' heat and a film's interfaces are left out.", "known_error": "It usually reads low, and it failed its check on films. For about 55 bulk oxide glasses at room temperature, it gave a median 0.8 of the measured value, and 0.65 to 1.1 for eight in ten. About a quarter of those were measured as diffusivities, which we multiplied by our own heat capacities. For 19 oxide and nitride films the median was 0.8 too, but that range was 0.5 to 1.6, and it predicted the changes between one laboratory's films no better than assuming none. In–Zn and In–Ga–Zn oxides read 0.45 to 0.75, and no oxide of Hf or Zr could be checked. Other temperatures are nearly unchecked, and the cold values can be much lower still, as Si₃N₄'s was at 100 K.", "at_300_k_w_per_m_k": 0.631, "along_x_y_and_z_at_300_k_w_per_m_k": [0.591, 0.698, 0.605], "by_temperature_w_per_m_k": {"100 K": 0.366, "150 K": 0.476, "200 K": 0.547, "250 K": 0.596, "300 K": 0.631, "400 K": 0.68, "500 K": 0.711, "600 K": 0.732}}, "dielectric_response": {"method": "Perturbation theory in r²SCAN+rVV10 by our DFT code, on a shifted 2×2×2 mesh, with the ions' part from the harmonic modes at Γ. One soft mode can dominate that part in a cell.", "known_error": "These weren't themselves checked against measurements. In 356 oxide cells both constants were a median 2% above those of a method in VASP, whose static constant erred by about 25% against measured oxides. That one was 1.6 to 1.8 times too high for five of nine films with much La or Zr, and only 0.4 to 0.6 of the four highest measured constants, those of Nb₂O₅, SrTa₂O₆, LaLuO₃ and a bismuth borate.", "electronic_dielectric_constant": 2.82, "static_dielectric_constant": 7.83, "mean_born_charges_e": {"B": 2.28, "O": -1.83, "Si": 3.32, "Y": 3.62}}, "run_times": ["r²SCAN+rVV10 relaxation, perturbation theory with a field and Allen–Feldman sums in our DFT code (101 atoms): 394 s on 16 vCPUs (AMD EPYC)."]}